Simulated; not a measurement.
{"material": "PdSn on AlGaAs₂(001)", "family": "metallic compounds on III–V and II–VI semiconductors", "design": {"semiconductor": "AlGaAs2", "face": "(001)", "contact": "PdSn"}, "name": "PdSn on AlGaAs₂(001)", "semiconductor": "AlGaAs2", "semiconductor_face": "(001)", "contact": "PdSn", "contact_structure": "relaxed from COD 9008938", "contact_space_group": "Pnma", "spin": "none, so any magnetic order is left out", "terminating_element": null, "segregated_element": null, "method": "Periodic cells of alternating semiconductor and contact, each with two interfaces and its own orientation of the contact, which takes the strain. The learned potential PET-MAD chose each cell's endings and arrangement. Our DFT code then relaxed all but the semiconductor's middle in r²SCAN (with that build's own PAW datasets, at 480 eV). That build's own runs of the bulk crystals set its energies and levels against tables of the crystals' lattices, energies of formation and HSE06 band edges. Those tables and the comparison with measurements were made beforehand, with older builds of our DFT code. A barrier joins r²SCAN's Fermi level to the bulk's HSE06 band edges through the electrostatic potential in that middle, with spin–orbit coupling in the valence edge. It and the interface energy are means of the cell's two interfaces. The interface energy is against the bulk semiconductor and the strained contact, whose strain energy is the learned potential's, at the chemical potentials given, which are in the middle of any range that is left free, and against the pure element for any added atoms. That with no reservoir has each cell at the potentials that favour it least, of those that the two crystals allow with the difference between the two mixed elements held as given. A relaxation has settled once its forces are under 0.12 eV/Å and the next step promises under 0.03 eV, or once they are under 0.35 eV/Å and two steps have gained under 0.03 eV.", "check_against_measurements": {"summary": "This method failed its comparison with measurements on such contacts. Against 47 published barriers of cleanly laid contacts on III–V crystals, nearly all pure metals and two on an antimony-covered face, it was 0.30 eV off (root mean square), and 0.19 eV too low on average. The difference between two contacts on one crystal was 0.22 eV off, which is worse than the 0.17 eV of predicting none, though the difference between two semiconductors under one metal did beat that. These compounds, the ordered alloys and interface energies are unchecked. So these values are this method's, and aren't known to be a real contact's.", "properties": {}}, "notes": ["arsenic's chemical potential is against its layers as r²SCAN relaxed them, which lie much further apart than in grey arsenic", "every interface is clean and at 0 K; the search lets the outer 3 to 4 Å of each crystal mix, which for a reactive metal can take up most or all of the contact, as that may be only 11 Å thick", "the search is short and can miss the lowest arrangement, and the barriers have no image lowering or band bending", "the k-mesh is shifted to leave out the zone's centre, so states at a band's very edge aren't sampled; a negative barrier means that the Fermi level lies in the band, and its size is rough", "VASP supplied the band edges' small steps from the k-mesh to the true extrema, and the spin–orbit shift", "the two mixed elements' chemical potentials differ as the energies of formation of AlAs and GaAs do, or as nearly as the contact allows", "AlGaAs₂ is an ordered crystal, which stands for the alloy with equal parts", "a parent compound's calculated gap is 0.2 to 0.4 eV too narrow, so this crystal's is probably narrower than the real alloy's"], "caution": "Some of these results are doubtful; see the notes after them.", "electron_barrier_eV": 0.94, "hole_barrier_eV": 0.8, "hse06_band_gap_eV": 1.74, "interface_energy_J_per_m2": 0.93, "interface_energy_with_no_reservoir_J_per_m2": 1.25, "values_are": "means over the cells", "cells_without_a_result": 0, "barrier_standard_error_eV": 0.07, "barrier_standard_error_is": "from the 0.14 eV by which such a contact's cells usually scatter", "chemical_potentials_against_the_elements_eV": {"Al": -0.79, "Ga": -0.45, "As": -0.45, "Pd": -0.57, "Sn": -0.57}, "cells": [{"contact_face": "(010)", "contact_strains_percent": [3.5, -1.7], "area_angstrom2": 80.6, "formula": "Al20As45Ga26Pd32Sn31", "electron_barrier_eV": 0.88, "hole_barrier_eV": 0.86, "interface_energy_J_per_m2": 0.97, "k_mesh": [4, 4, 1], "largest_force_eV_per_angstrom": 0.09, "relaxation_settled": true, "thickest_mixed_layer_angstrom": 0.8, "contact_atoms": 63, "contact_atoms_over_3.6_angstrom_from_the_semiconductors": 43, "structure_from_the_learned_potential": {"lattice_angstrom": [[4.015, 8.029, 0.0], [-8.029, 4.015, 0.0], [-0.655, 4.021, 41.332]], "species": ["Sn", "Pd", "Pd", "Sn", "Sn", "Pd", "Pd", "Sn", "Pd", "Pd", "Sn", "Sn", "Sn", "Pd", "Pd", "Sn", "Pd", "Ga", "Ga", "Ga", "Ga", "Ga", "As", "As", "As", "As", "As", "Al", "Al", "Al", "Al", "Al", "As", "As", "As", "As", "As", "Ga", "Ga", "Ga", "Ga", "Ga", "As", "As", "As", "As", "As", "Al", "Al", "Al", "Al", "Al", "As", "As", "As", "As", "As", "Ga", "Ga", "Ga", "Ga", "Ga", "As", "As", "As", "As", "As", "Al", "Al", "Al", "Al", "Al", "As", "As", "As", "As", "As", "Ga", "Ga", "Ga", "Ga", "Ga", "As", "As", "As", "As", "As", "Al", "Al", "Al", "Al", "Al", "As", "As", "As", "As", "As", "Ga", "Ga", "Ga", "Ga", "Ga", "As", "As", "As", "As", "As", "Sn", "Sn", "Pd", "Pd", "Sn", "Pd", "Ga", "Sn", "Pd", "Pd", "Pd", "Sn", "Pd", "Sn", "Sn", "Pd", "Pd", "Pd", "Pd", "Sn", "Sn", "Sn", "Sn", "Sn", "Sn", "Sn", "Sn", "Pd", "Pd", "Pd", "Pd", "Pd", "Pd", "Pd", "Pd", "Sn", "Sn", "Sn", "Sn", "Sn", "Sn", "Sn", "Sn", "Pd", "Pd", "Pd", "Pd"], "cartesian_positions_angstrom": [[0.173, 2.956, -16.786], [-5.376, 5.967, -16.825], [-0.085, 0.174, -16.787], [-3.44, 3.877, -16.7], [2.532, 5.915, -16.636], [0.692, 8.024, -16.66], [-2.082, 6.214, -16.625], [-1.823, 9.007, -16.554], [-1.425, 3.936, -14.874], [1.68, 4.09, -14.896], [-6.052, 4.146, -14.925], [-3.836, 6.977, -14.759], [-1.573, 1.187, -14.732], [-4.097, 2.143, -14.689], [-3.565, 9.956, -14.679], [-0.083, 6.283, -14.692], [-5.7, 5.966, -13.004], [0.134, 3.496, -12.948], [-0.102, 8.361, -12.9], [-4.182, 11.566, -12.785], [-4.019, 3.651, -12.745], [-4.031, 8.687, -12.578], [-1.917, 3.982, -11.468], [1.876, 8.013, -11.357], [-1.998, 8.071, -11.344], [-6.109, 3.996, -11.33], [1.968, 4.073, -11.298], [-1.987, 6.003, -10.001], [-1.974, 2.009, -9.97], [-5.988, 6.021, -9.918], [-1.981, 10.021, -9.868], [1.93, 6.094, -9.859], [-3.972, 6.006, -8.547], [0.011, 2.016, -8.533], [-4.031, 10.053, -8.522], [-3.968, 2.027, -8.514], [-0.058, 6.014, -8.485], [-4.013, 8.025, -7.11], [-4.002, 4.024, -7.083], [-8.027, 4.03, -7.089], [-0.006, 8.045, -7.081], [-0.003, 4.0, -7.077], [-6.016, 4.016, -5.672], [2.015, 4.011, -5.674], [2.01, 8.031, -5.669], [-2.004, 4.014, -5.658], [-2.016, 8.033, -5.671], [-2.007, 10.037, -4.256], [-6.022, 6.022, -4.256], [2.007, 6.022, -4.256], [-2.007, 2.007, -4.256], [-2.007, 6.022, -4.256], [0.0, 10.037, -2.844], [-4.015, 6.022, -2.844], [-4.015, 10.037, -2.844], [0.0, 2.007, -2.844], [0.0, 6.022, -2.844], [-4.015, 4.015, -1.422], [-4.015, 8.029, -1.422], [0.0, 0.0, -1.422], [-0.0, 4.015, -1.422], [-0.0, 8.029, -1.422], [-6.022, 4.015, -0.0], [2.007, 4.015, -0.0], [2.007, 8.029, -0.0], [-2.007, 4.015, -0.0], [-2.007, 8.029, -0.0], [-2.007, 10.037, 1.411], [-6.022, 6.022, 1.411], [2.007, 6.022, 1.411], [-2.007, 2.007, 1.411], [-2.007, 6.022, 1.411], [0.0, 10.037, 2.822], [-4.015, 6.022, 2.822], [-4.015, 10.037, 2.822], [0.0, 2.007, 2.822], [0.0, 6.022, 2.822], [-4.015, 4.015, 4.245], [-4.015, 8.029, 4.245], [0.0, 0.0, 4.245], [-0.0, 4.015, 4.245], [-0.0, 8.029, 4.245], [-6.025, 4.01, 5.67], [2.005, 4.004, 5.673], [2.01, 8.018, 5.672], [-2.002, 4.024, 5.664], [-2.007, 8.028, 5.678], [-1.989, 2.012, 7.053], [1.999, 6.007, 7.083], [-6.026, 6.011, 7.083], [-2.007, 10.039, 7.087], [-2.016, 6.021, 7.09], [-3.98, 2.054, 8.47], [-4.021, 9.977, 8.501], [-0.013, 6.056, 8.507], [-4.031, 5.981, 8.518], [-0.005, 1.989, 8.511], [3.938, 7.977, 9.89], [0.032, 8.118, 9.886], [-0.032, 4.022, 9.889], [-4.01, 7.957, 9.943], [-3.966, 4.002, 9.981], [-6.087, 3.715, 11.329], [-1.963, 8.193, 11.339], [1.975, 4.054, 11.358], [1.983, 7.919, 11.376], [-1.961, 4.242, 11.452], [-6.33, 5.84, 12.828], [-1.978, 2.026, 12.981], [-2.581, 9.973, 12.986], [1.875, 5.97, 12.995], [-0.773, 6.502, 13.045], [-4.072, 3.973, 13.15], [-4.268, 8.294, 13.593], [-4.286, 11.232, 14.743], [-0.064, 1.952, 14.841], [1.136, 8.112, 14.879], [-4.878, 6.284, 14.997], [-0.712, 10.174, 14.934], [-2.138, 7.904, 15.022], [-2.517, 5.085, 14.99], [1.167, 4.364, 15.026], [2.102, 6.084, 16.893], [-4.065, 3.928, 16.92], [-2.747, 10.264, 16.884], [-0.817, 4.163, 16.853], [-4.135, 7.984, 16.934], [-2.084, 1.803, 16.822], [-0.43, 6.994, 16.894], [-6.511, 5.016, 16.848], [-0.748, 10.221, 18.832], [1.238, 4.285, 18.789], [-4.368, 11.218, 18.846], [-2.413, 5.142, 18.808], [1.162, 8.184, 18.852], [-4.888, 6.19, 18.816], [-2.12, 7.93, 18.828], [-0.104, 1.962, 18.818], [2.016, 5.992, 20.773], [-4.032, 3.965, 20.748], [-2.746, 10.227, 20.761], [-0.751, 4.215, 20.761], [-4.132, 7.927, 20.76], [-2.104, 1.918, 20.773], [-0.466, 7.004, 20.771], [-6.496, 5.006, 20.755], [-0.753, 10.292, 22.744], [1.271, 4.187, 22.647], [-4.356, 11.192, 22.72], [-2.424, 5.161, 22.673], [1.169, 8.214, 22.692], [-4.898, 6.157, 22.708], [-2.128, 7.982, 22.67], [-0.102, 1.899, 22.729]]}, "structure_relaxed_in_r2scan": {"lattice_angstrom": [[4.015, 8.029, 0.0], [-8.029, 4.015, 0.0], [-0.661, 4.045, 41.357]], "species": ["Sn", "Pd", "Pd", "Sn", "Sn", "Pd", "Pd", "Sn", "Pd", "Pd", "Sn", "Sn", "Sn", "Pd", "Pd", "Sn", "Pd", "Ga", "Ga", "Ga", "Ga", "Ga", "As", "As", "As", "As", "As", "Al", "Al", "Al", "Al", "Al", "As", "As", "As", "As", "As", "Ga", "Ga", "Ga", "Ga", "Ga", "As", "As", "As", "As", "As", "Al", "Al", "Al", "Al", "Al", "As", "As", "As", "As", "As", "Ga", "Ga", "Ga", "Ga", "Ga", "As", "As", "As", "As", "As", "Al", "Al", "Al", "Al", "Al", "As", "As", "As", "As", "As", "Ga", "Ga", "Ga", "Ga", "Ga", "As", "As", "As", "As", "As", "Al", "Al", "Al", "Al", "Al", "As", "As", "As", "As", "As", "Ga", "Ga", "Ga", "Ga", "Ga", "As", "As", "As", "As", "As", "Sn", "Sn", "Pd", "Pd", "Sn", "Pd", "Ga", "Sn", "Pd", "Pd", "Pd", "Sn", "Pd", "Sn", "Sn", "Pd", "Pd", "Pd", "Pd", "Sn", "Sn", "Sn", "Sn", "Sn", "Sn", "Sn", "Sn", "Pd", "Pd", "Pd", "Pd", "Pd", "Pd", "Pd", "Pd", "Sn", "Sn", "Sn", "Sn", "Sn", "Sn", "Sn", "Sn", "Pd", "Pd", "Pd", "Pd"], "cartesian_positions_angstrom": [[0.216, 2.921, -16.813], [-5.335, 5.929, -16.826], [-0.085, 0.156, -16.808], [-3.403, 3.85, -16.727], [2.506, 5.902, -16.632], [0.708, 8.021, -16.67], [-2.082, 6.214, -16.646], [-1.818, 9.004, -16.54], [-1.373, 3.915, -14.934], [1.66, 4.084, -14.866], [-6.042, 4.098, -14.957], [-3.816, 6.978, -14.764], [-1.548, 1.192, -14.717], [-4.056, 2.154, -14.685], [-3.602, 9.964, -14.694], [-0.116, 6.303, -14.707], [-5.639, 5.928, -13.054], [0.079, 3.574, -12.909], [-0.086, 8.368, -12.888], [-4.166, 11.555, -12.777], [-4.029, 3.681, -12.751], [-4.01, 8.664, -12.607], [-1.95, 3.994, -11.427], [1.886, 7.997, -11.347], [-1.995, 8.084, -11.322], [-6.126, 4.011, -11.322], [1.975, 4.048, -11.326], [-2.0, 6.016, -9.989], [-1.978, 1.999, -9.961], [-6.003, 6.021, -9.913], [-1.986, 10.028, -9.866], [1.918, 6.064, -9.87], [-3.988, 6.015, -8.533], [0.006, 2.017, -8.516], [-4.043, 10.046, -8.52], [-3.976, 2.027, -8.506], [-0.062, 6.016, -8.476], [-4.018, 8.03, -7.107], [-4.005, 4.025, -7.087], [-8.034, 4.022, -7.093], [-0.01, 8.042, -7.084], [-0.013, 4.005, -7.075], [-6.022, 4.016, -5.674], [2.008, 4.012, -5.673], [2.004, 8.031, -5.669], [-2.012, 4.014, -5.655], [-2.018, 8.034, -5.67], [-2.007, 10.037, -4.256], [-6.022, 6.022, -4.256], [2.007, 6.022, -4.256], [-2.007, 2.007, -4.256], [-2.007, 6.022, -4.256], [0.0, 10.037, -2.844], [-4.015, 6.022, -2.844], [-4.015, 10.037, -2.844], [0.0, 2.007, -2.844], [0.0, 6.022, -2.844], [-4.015, 4.015, -1.422], [-4.015, 8.029, -1.422], [0.0, 0.0, -1.422], [0.0, 4.015, -1.422], [0.0, 8.029, -1.422], [-6.022, 4.015, 0.0], [2.007, 4.015, 0.0], [2.007, 8.029, 0.0], [-2.007, 4.015, 0.0], [-2.007, 8.029, 0.0], [-2.007, 10.037, 1.411], [-6.022, 6.022, 1.411], [2.007, 6.022, 1.411], [-2.007, 2.007, 1.411], [-2.007, 6.022, 1.411], [0.0, 10.037, 2.822], [-4.015, 6.022, 2.822], [-4.015, 10.037, 2.822], [0.0, 2.007, 2.822], [0.0, 6.022, 2.822], [-4.015, 4.015, 4.245], [-4.015, 8.029, 4.245], [0.0, 0.0, 4.245], [0.0, 4.015, 4.245], [0.0, 8.029, 4.245], [-6.023, 4.008, 5.662], [2.004, 4.008, 5.669], [2.013, 8.021, 5.663], [-2.0, 4.026, 5.661], [-2.009, 8.033, 5.669], [-1.979, 2.011, 7.057], [2.006, 6.015, 7.088], [-6.024, 6.01, 7.079], [-2.008, 10.039, 7.09], [-2.007, 6.028, 7.09], [-3.976, 2.058, 8.458], [-4.012, 9.981, 8.51], [-0.005, 6.076, 8.498], [-4.028, 5.999, 8.503], [0.009, 1.974, 8.5], [3.944, 7.976, 9.922], [0.037, 8.134, 9.903], [-0.009, 4.021, 9.855], [-4.012, 7.961, 9.96], [-3.997, 4.017, 9.954], [-6.061, 3.731, 11.346], [-1.958, 8.169, 11.344], [1.966, 4.091, 11.336], [1.979, 7.957, 11.393], [-1.949, 4.213, 11.375], [-6.324, 5.882, 12.807], [-1.975, 2.066, 12.996], [-2.574, 9.957, 12.984], [1.846, 6.015, 13.01], [-0.835, 6.334, 12.931], [-4.113, 3.956, 13.164], [-4.289, 8.311, 13.61], [-4.274, 11.24, 14.739], [-0.044, 1.946, 14.831], [1.145, 8.11, 14.929], [-4.891, 6.304, 14.997], [-0.696, 10.157, 14.936], [-2.139, 7.902, 15.0], [-2.53, 5.111, 15.004], [1.106, 4.374, 15.002], [2.102, 6.065, 16.874], [-4.066, 3.904, 16.926], [-2.736, 10.272, 16.862], [-0.829, 4.179, 16.859], [-4.107, 7.971, 16.942], [-2.076, 1.804, 16.829], [-0.446, 7.018, 16.902], [-6.514, 5.017, 16.844], [-0.77, 10.205, 18.834], [1.237, 4.279, 18.778], [-4.363, 11.196, 18.838], [-2.431, 5.136, 18.823], [1.175, 8.197, 18.852], [-4.917, 6.196, 18.82], [-2.123, 7.907, 18.855], [-0.108, 1.939, 18.815], [2.034, 5.978, 20.758], [-4.036, 3.95, 20.735], [-2.741, 10.232, 20.776], [-0.736, 4.24, 20.756], [-4.131, 7.917, 20.769], [-2.083, 1.93, 20.778], [-0.442, 7.012, 20.78], [-6.5, 5.004, 20.775], [-0.758, 10.297, 22.758], [1.261, 4.193, 22.651], [-4.373, 11.19, 22.714], [-2.444, 5.141, 22.658], [1.165, 8.24, 22.697], [-4.923, 6.159, 22.719], [-2.119, 7.956, 22.676], [-0.109, 1.888, 22.763]]}}, {"contact_face": "(011)", "contact_strains_percent": [6.2, -1.8], "area_angstrom2": 96.7, "formula": "Al26As48Ga27Pd32Sn26", "electron_barrier_eV": 1.0, "hole_barrier_eV": 0.74, "interface_energy_J_per_m2": 0.82, "rough_electron_barriers_at_the_semiconductors_upper_and_lower_faces_from_the_field_in_its_middle_eV": [1.07, 0.93], "k_mesh": [4, 2, 1], "largest_force_eV_per_angstrom": 0.052, "relaxation_settled": true, "thickest_mixed_layer_angstrom": 0.5, "contact_atoms": 58, "contact_atoms_over_3.6_angstrom_from_the_semiconductors": 26, "structure_from_the_learned_potential": {"lattice_angstrom": [[8.029, 0.0, 0.0], [0.0, 12.044, 0.0], [2.071, 1.137, 35.59]], "species": ["Sn", "Sn", "Sn", "Sn", "Pd", "Pd", "Pd", "Pd", "Pd", "Pd", "Pd", "Pd", "Al", "Al", "Sn", "Sn", "Ga", "Ga", "Ga", "Ga", "Ga", "Ga", "As", "As", "As", "As", "As", "As", "Al", "Al", "Al", "Al", "Al", "Al", "As", "As", "As", "As", "As", "As", "Ga", "Ga", "Ga", "Ga", "Ga", "Ga", "As", "As", "As", "As", "As", "As", "Al", "Al", "Al", "Al", "Al", "Al", "As", "As", "As", "As", "As", "As", "Ga", "Ga", "Ga", "Ga", "Ga", "Ga", "As", "As", "As", "As", "As", "As", "Al", "Al", "Al", "Al", "Al", "Al", "As", "As", "As", "As", "As", "As", "Ga", "Ga", "Ga", "Ga", "Ga", "Ga", "As", "As", "As", "As", "As", "As", "Al", "Al", "Al", "Al", "Al", "Al", "As", "As", "As", "As", "As", "As", "Ga", "Ga", "Ga", "Pd", "Pd", "Pd", "Pd", "Pd", "Pd", "Pd", "Pd", "Sn", "Sn", "Sn", "Sn", "Sn", "Sn", "Sn", "Sn", "Pd", "Pd", "Pd", "Pd", "Pd", "Pd", "Pd", "Pd", "Sn", "Sn", "Sn", "Sn", "Sn", "Sn", "Sn", "Sn", "Pd", "Pd", "Pd", "Pd", "Pd", "Pd", "Pd", "Pd", "Sn", "Sn", "Sn", "Sn"], "cartesian_positions_angstrom": [[6.04, 6.784, -16.133], [2.013, 1.459, -16.033], [5.985, 1.088, -15.961], [1.998, 7.179, -16.074], [0.161, 11.624, -15.332], [4.213, 8.528, -15.151], [7.819, 8.499, -15.009], [3.763, 11.644, -15.123], [3.89, 5.569, -14.675], [7.911, 2.596, -14.644], [4.13, 2.565, -14.585], [0.138, 5.582, -14.646], [2.012, 3.938, -14.384], [6.023, 4.242, -14.588], [1.974, 9.853, -14.204], [6.014, 10.363, -14.254], [0.024, 0.703, -12.977], [4.037, 7.357, -12.877], [3.99, 0.731, -12.848], [-0.002, 7.333, -12.79], [4.054, 4.103, -12.564], [7.995, 4.085, -12.57], [2.034, 7.946, -11.445], [6.043, 0.073, -11.523], [1.98, 0.108, -11.482], [6.012, 7.92, -11.423], [2.01, 4.024, -11.175], [6.027, 4.053, -11.123], [2.007, 10.054, -10.096], [6.023, 10.042, -10.1], [6.029, 1.942, -9.884], [2.014, 6.081, -9.843], [1.999, 1.954, -9.867], [6.019, 6.101, -9.798], [0.0, 10.043, -8.64], [4.015, 10.047, -8.642], [4.018, 1.985, -8.496], [0.012, 6.046, -8.455], [8.025, 1.993, -8.481], [4.006, 6.037, -8.445], [0.004, 8.084, -7.102], [4.014, 8.083, -7.104], [4.017, 12.007, -7.112], [8.03, 12.006, -7.11], [0.0, 4.015, -7.063], [4.017, 4.002, -7.065], [6.024, -0.017, -5.681], [6.023, 4.012, -5.654], [6.023, 8.05, -5.678], [2.01, -0.017, -5.682], [2.009, 4.009, -5.654], [2.01, 8.052, -5.675], [6.022, 10.037, -4.256], [6.022, 2.007, -4.256], [6.022, 6.022, -4.256], [2.007, 10.037, -4.256], [2.007, 2.007, -4.256], [2.007, 6.022, -4.256], [0.0, 10.037, -2.844], [0.0, 2.007, -2.844], [0.0, 6.022, -2.844], [4.015, 10.037, -2.844], [4.015, 2.007, -2.844], [4.015, 6.022, -2.844], [0.0, 0.0, -1.422], [8.029, 4.015, -1.422], [8.029, 8.029, -1.422], [4.015, 12.044, -1.422], [4.015, 4.015, -1.422], [4.015, 8.029, -1.422], [6.022, 0.0, -0.0], [6.022, 4.015, -0.0], [6.022, 8.029, -0.0], [2.007, 0.0, -0.0], [2.007, 4.015, -0.0], [2.007, 8.029, -0.0], [6.022, 10.037, 1.411], [6.022, 2.007, 1.411], [6.022, 6.022, 1.411], [2.007, 10.037, 1.411], [2.007, 2.007, 1.411], [2.007, 6.022, 1.411], [0.0, 10.037, 2.822], [0.0, 2.007, 2.822], [0.0, 6.022, 2.822], [4.015, 10.037, 2.822], [4.015, 2.007, 2.822], [4.015, 6.022, 2.822], [0.0, 0.0, 4.245], [8.029, 4.015, 4.245], [8.029, 8.029, 4.245], [4.015, 12.044, 4.245], [4.015, 4.015, 4.245], [4.015, 8.029, 4.245], [6.019, 0.038, 5.654], [6.046, 4.02, 5.665], [6.004, 7.995, 5.7], [2.004, 0.032, 5.66], [1.991, 4.004, 5.677], [2.027, 7.988, 5.699], [5.904, 10.067, 7.016], [2.016, 10.054, 7.021], [2.006, 5.968, 7.15], [6.034, 2.034, 7.1], [6.102, 5.975, 7.15], [2.01, 2.018, 7.124], [7.964, 10.026, 8.261], [4.059, 5.63, 8.445], [4.03, 2.031, 8.514], [3.958, 10.359, 8.488], [0.053, 5.872, 8.653], [8.024, 2.166, 8.61], [0.026, -0.044, 9.709], [2.049, 7.975, 10.325], [6.143, 8.203, 10.239], [4.141, 0.18, 10.079], [4.168, 3.834, 10.169], [0.102, 3.968, 10.286], [4.197, 6.702, 10.641], [0.13, 9.59, 10.689], [3.974, 9.5, 10.825], [8.042, 6.707, 11.079], [6.434, 1.65, 10.817], [2.191, 5.07, 11.616], [6.063, 4.924, 11.709], [6.046, 11.059, 11.741], [2.083, 11.356, 11.578], [4.176, 2.03, 12.391], [0.198, 2.479, 12.663], [4.234, 7.943, 13.053], [0.148, 8.654, 13.127], [2.55, 9.834, 13.901], [2.524, 3.636, 13.891], [6.357, 0.775, 13.749], [6.562, 6.626, 13.808], [1.802, 6.652, 13.913], [1.995, 0.788, 13.806], [5.933, 9.801, 14.308], [5.871, 3.62, 14.099], [0.193, 11.232, 15.024], [0.182, 4.78, 14.913], [4.164, 11.725, 15.044], [4.149, 5.489, 14.944], [6.108, 7.843, 16.191], [6.156, 1.898, 16.243], [2.101, 8.336, 16.102], [2.133, 2.27, 16.199], [4.31, 9.714, 16.901], [4.304, 3.723, 17.035], [0.36, 0.648, 17.414], [0.312, 6.584, 17.031], [3.902, 6.695, 17.371], [3.941, 0.733, 17.625], [7.896, 9.619, 17.236], [7.931, 3.645, 17.319], [2.157, 10.85, 18.218], [2.087, 4.982, 18.416], [6.104, 11.297, 18.239], [6.098, 5.321, 18.443]]}, "structure_relaxed_in_r2scan": {"lattice_angstrom": [[8.029, 0.0, 0.0], [0.0, 12.044, 0.0], [2.138, 1.163, 35.583]], "species": ["Sn", "Sn", "Sn", "Sn", "Pd", "Pd", "Pd", "Pd", "Pd", "Pd", "Pd", "Pd", "Al", "Al", "Sn", "Sn", "Ga", "Ga", "Ga", "Ga", "Ga", "Ga", "As", "As", "As", "As", "As", "As", "Al", "Al", "Al", "Al", "Al", "Al", "As", "As", "As", "As", "As", "As", "Ga", "Ga", "Ga", "Ga", "Ga", "Ga", "As", "As", "As", "As", "As", "As", "Al", "Al", "Al", "Al", "Al", "Al", "As", "As", "As", "As", "As", "As", "Ga", "Ga", "Ga", "Ga", "Ga", "Ga", "As", "As", "As", "As", "As", "As", "Al", "Al", "Al", "Al", "Al", "Al", "As", "As", "As", "As", "As", "As", "Ga", "Ga", "Ga", "Ga", "Ga", "Ga", "As", "As", "As", "As", "As", "As", "Al", "Al", "Al", "Al", "Al", "Al", "As", "As", "As", "As", "As", "As", "Ga", "Ga", "Ga", "Pd", "Pd", "Pd", "Pd", "Pd", "Pd", "Pd", "Pd", "Sn", "Sn", "Sn", "Sn", "Sn", "Sn", "Sn", "Sn", "Pd", "Pd", "Pd", "Pd", "Pd", "Pd", "Pd", "Pd", "Sn", "Sn", "Sn", "Sn", "Sn", "Sn", "Sn", "Sn", "Pd", "Pd", "Pd", "Pd", "Pd", "Pd", "Pd", "Pd", "Sn", "Sn", "Sn", "Sn"], "cartesian_positions_angstrom": [[6.016, 6.906, -16.153], [2.008, 1.447, -16.061], [6.011, 1.314, -16.022], [2.005, 7.133, -16.144], [0.089, 11.666, -15.385], [4.123, 8.489, -15.069], [7.911, 8.48, -15.06], [3.898, 11.638, -15.364], [3.928, 5.604, -14.646], [7.97, 2.614, -14.625], [4.069, 2.615, -14.621], [0.083, 5.594, -14.662], [2.007, 4.03, -14.454], [6.018, 4.228, -14.601], [1.986, 10.022, -14.262], [6.023, 10.296, -14.379], [-0.002, 0.707, -12.981], [4.005, 7.327, -12.805], [4.01, 0.705, -12.977], [0.018, 7.339, -12.811], [4.029, 4.095, -12.557], [8.012, 4.075, -12.561], [2.012, 7.911, -11.401], [6.022, 0.085, -11.537], [2.003, 0.077, -11.548], [6.024, 7.922, -11.432], [2.005, 4.019, -11.149], [6.022, 4.034, -11.134], [2.007, 10.048, -10.107], [6.023, 10.048, -10.115], [6.021, 1.931, -9.886], [2.009, 6.058, -9.808], [2.004, 1.925, -9.893], [6.023, 6.084, -9.813], [-0.002, 10.046, -8.641], [4.017, 10.045, -8.643], [4.012, 1.977, -8.489], [-0.0, 6.032, -8.433], [8.029, 1.978, -8.486], [4.017, 6.03, -8.432], [0.001, 8.083, -7.107], [4.014, 8.082, -7.108], [4.015, 12.0, -7.113], [8.028, 12.001, -7.112], [-0.001, 3.995, -7.068], [4.016, 3.992, -7.068], [6.021, -0.017, -5.682], [6.022, 4.007, -5.657], [6.022, 8.051, -5.682], [2.008, -0.017, -5.683], [2.007, 4.008, -5.658], [2.008, 8.051, -5.68], [6.022, 10.037, -4.256], [6.022, 2.007, -4.256], [6.022, 6.022, -4.256], [2.007, 10.037, -4.256], [2.007, 2.007, -4.256], [2.007, 6.022, -4.256], [0.0, 10.037, -2.844], [0.0, 2.007, -2.844], [0.0, 6.022, -2.844], [4.015, 10.037, -2.844], [4.015, 2.007, -2.844], [4.015, 6.022, -2.844], [0.0, 0.0, -1.422], [8.029, 4.015, -1.422], [8.029, 8.029, -1.422], [4.015, 12.044, -1.422], [4.015, 4.015, -1.422], [4.015, 8.029, -1.422], [6.022, 0.0, 0.0], [6.022, 4.015, 0.0], [6.022, 8.029, 0.0], [2.007, 0.0, 0.0], [2.007, 4.015, 0.0], [2.007, 8.029, 0.0], [6.022, 10.037, 1.411], [6.022, 2.007, 1.411], [6.022, 6.022, 1.411], [2.007, 10.037, 1.411], [2.007, 2.007, 1.411], [2.007, 6.022, 1.411], [0.0, 10.037, 2.822], [0.0, 2.007, 2.822], [0.0, 6.022, 2.822], [4.015, 10.037, 2.822], [4.015, 2.007, 2.822], [4.015, 6.022, 2.822], [0.0, 0.0, 4.245], [8.029, 4.015, 4.245], [8.029, 8.029, 4.245], [4.015, 12.044, 4.245], [4.015, 4.015, 4.245], [4.015, 8.029, 4.245], [6.023, 0.058, 5.614], [6.034, 4.046, 5.69], [6.003, 8.018, 5.699], [2.001, 0.055, 5.63], [2.0, 4.03, 5.706], [2.029, 8.002, 5.702], [5.959, 10.113, 7.002], [2.017, 10.09, 7.004], [2.023, 6.008, 7.199], [6.04, 2.024, 7.088], [6.052, 6.02, 7.187], [1.995, 2.014, 7.127], [8.0, 10.093, 8.244], [4.052, 5.735, 8.61], [4.033, 1.987, 8.488], [3.983, 10.393, 8.4], [0.024, 5.813, 8.653], [8.005, 2.063, 8.601], [0.147, -0.086, 9.798], [2.074, 8.019, 10.524], [6.139, 7.984, 10.401], [4.081, 0.158, 10.056], [4.194, 3.793, 10.114], [0.035, 3.9, 10.202], [4.114, 6.6, 10.975], [0.053, 9.506, 10.676], [4.102, 9.436, 10.654], [8.126, 6.598, 11.07], [6.396, 1.599, 10.848], [2.146, 4.706, 11.586], [6.092, 4.748, 11.712], [6.039, 11.013, 11.754], [2.126, 11.115, 11.674], [4.143, 2.157, 12.468], [0.15, 2.379, 12.713], [4.138, 8.443, 13.118], [0.118, 8.539, 13.137], [2.169, 9.876, 14.306], [2.26, 3.596, 14.069], [6.17, 0.784, 13.716], [6.195, 6.659, 13.549], [2.092, 6.627, 13.446], [2.12, 0.768, 13.725], [6.099, 9.857, 14.374], [6.079, 3.634, 14.169], [0.129, 11.576, 15.055], [0.174, 5.187, 14.808], [4.139, 11.651, 15.073], [4.119, 5.37, 14.849], [6.135, 7.838, 16.108], [6.149, 1.973, 16.266], [2.139, 7.887, 16.058], [2.136, 2.018, 16.265], [4.156, 9.623, 16.83], [4.168, 3.692, 16.983], [0.136, 0.682, 17.595], [0.156, 6.544, 17.218], [4.098, 6.59, 17.349], [4.133, 0.701, 17.648], [8.136, 9.608, 16.902], [8.125, 3.665, 17.071], [2.148, 10.939, 18.161], [2.127, 5.018, 18.381], [6.13, 10.962, 18.163], [6.144, 5.114, 18.398]]}}, {"contact_face": "(001)", "contact_strains_percent": [2.2, -1.8], "area_angstrom2": 96.7, "formula": "Al24As48Ga29Pd32Sn30", "electron_barrier_eV": 0.9, "hole_barrier_eV": 0.84, "interface_energy_J_per_m2": 0.98, "k_mesh": [4, 2, 1], "largest_force_eV_per_angstrom": 0.067, "relaxation_settled": true, "thickest_mixed_layer_angstrom": 0.0, "contact_atoms": 62, "contact_atoms_over_3.6_angstrom_from_the_semiconductors": 39, "structure_from_the_learned_potential": {"lattice_angstrom": [[8.029, 0.0, 0.0], [0.0, 12.044, 0.0], [2.038, -0.355, 36.437]], "species": ["Sn", "Sn", "Sn", "Sn", "Sn", "Sn", "Sn", "Sn", "Pd", "Pd", "Pd", "Pd", "Pd", "Pd", "Pd", "Pd", "Sn", "Sn", "Sn", "Sn", "Ga", "Ga", "Ga", "Ga", "Ga", "As", "As", "As", "As", "As", "As", "Al", "Al", "Al", "Al", "Al", "Al", "As", "As", "As", "As", "As", "As", "Ga", "Ga", "Ga", "Ga", "Ga", "Ga", "As", "As", "As", "As", "As", "As", "Al", "Al", "Al", "Al", "Al", "Al", "As", "As", "As", "As", "As", "As", "Ga", "Ga", "Ga", "Ga", "Ga", "Ga", "As", "As", "As", "As", "As", "As", "Al", "Al", "Al", "Al", "Al", "Al", "As", "As", "As", "As", "As", "As", "Ga", "Ga", "Ga", "Ga", "Ga", "Ga", "As", "As", "As", "As", "As", "As", "Al", "Al", "Al", "Al", "Al", "Al", "As", "As", "As", "As", "As", "As", "Ga", "Ga", "Ga", "Ga", "Ga", "Ga", "Sn", "Pd", "Sn", "Pd", "Pd", "Pd", "Pd", "Pd", "Pd", "Pd", "Sn", "Sn", "Sn", "Sn", "Sn", "Sn", "Sn", "Sn", "Pd", "Pd", "Pd", "Pd", "Pd", "Pd", "Pd", "Pd", "Sn", "Sn", "Sn", "Sn", "Sn", "Sn", "Sn", "Sn", "Pd", "Pd", "Pd", "Pd", "Pd", "Pd", "Pd", "Pd"], "cartesian_positions_angstrom": [[4.028, 10.066, -17.35], [0.012, 10.087, -17.305], [4.039, 4.192, -17.074], [0.003, 4.172, -17.0], [6.068, 1.737, -15.977], [1.974, 1.716, -15.958], [1.98, 7.612, -15.972], [6.06, 7.611, -15.982], [4.026, 11.958, -15.4], [-0.0, 11.988, -15.307], [4.016, 6.099, -14.892], [0.005, 5.995, -14.765], [4.021, 9.016, -14.843], [0.006, 9.002, -14.8], [4.023, 2.812, -14.671], [0.004, 2.902, -14.502], [2.023, 10.631, -14.138], [6.02, 10.625, -14.132], [2.131, 4.533, -13.843], [5.908, 4.54, -13.839], [4.019, 0.96, -12.974], [4.013, 7.611, -12.814], [8.031, 0.904, -12.859], [8.027, 7.582, -12.777], [-0.004, 3.423, -11.976], [2.037, 0.055, -11.56], [6.0, 0.054, -11.559], [2.014, 7.928, -11.365], [6.014, 7.926, -11.364], [5.811, 4.081, -11.177], [2.21, 4.084, -11.179], [6.016, 10.046, -10.064], [2.018, 10.047, -10.066], [2.06, 1.964, -9.944], [5.972, 1.962, -9.942], [2.011, 6.067, -9.79], [6.019, 6.065, -9.789], [8.032, 10.062, -8.63], [4.016, 10.056, -8.61], [0.002, 1.992, -8.577], [4.016, 1.965, -8.485], [0.001, 6.035, -8.432], [4.015, 6.044, -8.415], [0.002, 12.037, -7.132], [0.001, 8.083, -7.098], [4.016, 12.007, -7.086], [0.001, 3.987, -7.089], [4.016, 8.082, -7.083], [4.016, 4.001, -7.064], [6.034, -0.01, -5.681], [6.029, 4.003, -5.662], [6.027, 8.053, -5.67], [1.999, -0.01, -5.682], [2.003, 4.003, -5.661], [2.006, 8.053, -5.67], [6.022, 10.037, -4.256], [6.022, 2.007, -4.256], [6.022, 6.022, -4.256], [2.007, 10.037, -4.256], [2.007, 2.007, -4.256], [2.007, 6.022, -4.256], [0.0, 10.037, -2.844], [0.0, 2.007, -2.844], [0.0, 6.022, -2.844], [4.015, 10.037, -2.844], [4.015, 2.007, -2.844], [4.015, 6.022, -2.844], [0.0, 0.0, -1.422], [8.029, 4.015, -1.422], [8.029, 8.029, -1.422], [4.015, 12.044, -1.422], [4.015, 4.015, -1.422], [4.015, 8.029, -1.422], [6.022, 0.0, -0.0], [6.022, 4.015, -0.0], [6.022, 8.029, -0.0], [2.007, 0.0, -0.0], [2.007, 4.015, -0.0], [2.007, 8.029, -0.0], [6.022, 10.037, 1.411], [6.022, 2.007, 1.411], [6.022, 6.022, 1.411], [2.007, 10.037, 1.411], [2.007, 2.007, 1.411], [2.007, 6.022, 1.411], [0.0, 10.037, 2.822], [0.0, 2.007, 2.822], [0.0, 6.022, 2.822], [4.015, 10.037, 2.822], [4.015, 2.007, 2.822], [4.015, 6.022, 2.822], [0.0, 0.0, 4.245], [8.029, 4.015, 4.245], [8.029, 8.029, 4.245], [4.015, 12.044, 4.245], [4.015, 4.015, 4.245], [4.015, 8.029, 4.245], [6.016, -0.008, 5.745], [6.015, 3.968, 5.672], [6.017, 8.078, 5.682], [2.008, 0.009, 5.708], [2.016, 3.955, 5.633], [2.014, 8.068, 5.622], [2.033, 6.012, 6.893], [6.042, 6.019, 6.981], [2.002, 10.025, 7.094], [2.022, 2.017, 7.148], [5.985, 10.033, 7.201], [6.02, 2.008, 7.18], [0.05, 6.035, 8.295], [4.012, 5.962, 8.323], [8.051, 9.964, 8.578], [3.934, 9.949, 8.657], [0.025, 2.117, 8.592], [4.005, 1.976, 8.653], [0.529, 0.007, 9.791], [3.183, 7.764, 9.725], [3.278, 4.182, 9.832], [0.42, 7.878, 9.883], [0.78, 4.312, 9.859], [3.33, 11.951, 10.029], [6.158, 6.862, 11.135], [4.161, 2.25, 11.329], [6.235, 0.391, 11.183], [7.903, 2.47, 11.367], [1.881, 7.37, 11.862], [1.75, 0.45, 11.889], [4.361, 8.756, 11.645], [4.043, 5.399, 12.089], [0.014, 5.285, 12.194], [4.23, 11.392, 12.426], [1.823, 9.916, 12.631], [5.973, 3.68, 12.68], [2.078, 3.532, 12.612], [6.553, 9.806, 12.798], [0.017, 1.244, 13.884], [4.064, 1.417, 14.013], [0.036, 7.31, 13.97], [4.052, 7.449, 13.926], [5.994, 5.6, 14.581], [6.055, 11.653, 14.739], [2.116, 5.56, 14.443], [2.103, 11.658, 14.693], [6.122, 2.627, 15.321], [6.109, 8.625, 15.359], [1.993, 2.592, 15.327], [2.003, 8.653, 15.286], [4.029, 4.328, 15.953], [4.061, 10.377, 15.991], [0.065, 4.403, 15.907], [0.061, 10.456, 16.038], [6.059, 6.676, 17.164], [6.068, 0.78, 17.277], [2.055, 6.677, 17.083], [2.054, 0.76, 17.266], [4.04, 8.436, 17.796], [4.048, 2.541, 17.951], [0.059, 8.444, 17.787], [0.059, 2.56, 17.904], [4.038, 5.457, 18.526], [4.056, 11.521, 18.603], [0.064, 5.468, 18.501], [0.047, 11.531, 18.617]]}, "structure_relaxed_in_r2scan": {"lattice_angstrom": [[8.029, 0.0, 0.0], [0.0, 12.044, 0.0], [2.05, -0.318, 36.492]], "species": ["Sn", "Sn", "Sn", "Sn", "Sn", "Sn", "Sn", "Sn", "Pd", "Pd", "Pd", "Pd", "Pd", "Pd", "Pd", "Pd", "Sn", "Sn", "Sn", "Sn", "Ga", "Ga", "Ga", "Ga", "Ga", "As", "As", "As", "As", "As", "As", "Al", "Al", "Al", "Al", "Al", "Al", "As", "As", "As", "As", "As", "As", "Ga", "Ga", "Ga", "Ga", "Ga", "Ga", "As", "As", "As", "As", "As", "As", "Al", "Al", "Al", "Al", "Al", "Al", "As", "As", "As", "As", "As", "As", "Ga", "Ga", "Ga", "Ga", "Ga", "Ga", "As", "As", "As", "As", "As", "As", "Al", "Al", "Al", "Al", "Al", "Al", "As", "As", "As", "As", "As", "As", "Ga", "Ga", "Ga", "Ga", "Ga", "Ga", "As", "As", "As", "As", "As", "As", "Al", "Al", "Al", "Al", "Al", "Al", "As", "As", "As", "As", "As", "As", "Ga", "Ga", "Ga", "Ga", "Ga", "Ga", "Sn", "Pd", "Sn", "Pd", "Pd", "Pd", "Pd", "Pd", "Pd", "Pd", "Sn", "Sn", "Sn", "Sn", "Sn", "Sn", "Sn", "Sn", "Pd", "Pd", "Pd", "Pd", "Pd", "Pd", "Pd", "Pd", "Sn", "Sn", "Sn", "Sn", "Sn", "Sn", "Sn", "Sn", "Pd", "Pd", "Pd", "Pd", "Pd", "Pd", "Pd", "Pd"], "cartesian_positions_angstrom": [[4.021, 10.07, -17.382], [0.017, 10.084, -17.334], [4.026, 4.15, -17.106], [0.001, 4.207, -17.05], [6.069, 1.731, -16.026], [1.975, 1.695, -16.007], [1.986, 7.604, -16.077], [6.058, 7.64, -16.081], [4.034, 11.937, -15.429], [-0.009, 11.985, -15.337], [4.043, 6.15, -14.911], [-0.003, 5.983, -14.791], [4.012, 9.012, -14.889], [0.019, 8.953, -14.849], [4.021, 2.761, -14.693], [0.012, 2.92, -14.522], [2.012, 10.615, -14.172], [6.031, 10.585, -14.158], [2.176, 4.554, -13.865], [5.873, 4.542, -13.847], [4.024, 0.92, -13.001], [4.018, 7.672, -12.82], [8.034, 0.858, -12.922], [8.024, 7.639, -12.78], [0.004, 3.442, -12.035], [2.034, 0.071, -11.542], [6.007, 0.069, -11.539], [2.014, 7.923, -11.341], [6.015, 7.924, -11.333], [5.828, 4.069, -11.173], [2.213, 4.075, -11.186], [6.025, 10.05, -10.062], [2.011, 10.05, -10.067], [2.066, 1.973, -9.926], [5.972, 1.968, -9.921], [2.01, 6.054, -9.792], [6.026, 6.054, -9.787], [8.034, 10.058, -8.612], [4.017, 10.057, -8.608], [0.005, 1.999, -8.553], [4.017, 1.977, -8.456], [0.004, 6.033, -8.417], [4.016, 6.041, -8.407], [0.003, 12.033, -7.13], [0.003, 8.084, -7.095], [4.016, 12.002, -7.086], [0.002, 3.989, -7.079], [4.016, 8.085, -7.089], [4.016, 4.008, -7.053], [6.034, -0.009, -5.681], [6.03, 4.005, -5.656], [6.025, 8.051, -5.671], [1.999, -0.009, -5.679], [2.003, 4.005, -5.656], [2.008, 8.051, -5.67], [6.022, 10.037, -4.256], [6.022, 2.007, -4.256], [6.022, 6.022, -4.256], [2.007, 10.037, -4.256], [2.007, 2.007, -4.256], [2.007, 6.022, -4.256], [0.0, 10.037, -2.844], [0.0, 2.007, -2.844], [0.0, 6.022, -2.844], [4.015, 10.037, -2.844], [4.015, 2.007, -2.844], [4.015, 6.022, -2.844], [0.0, 0.0, -1.422], [8.029, 4.015, -1.422], [8.029, 8.029, -1.422], [4.015, 12.044, -1.422], [4.015, 4.015, -1.422], [4.015, 8.029, -1.422], [6.022, 0.0, 0.0], [6.022, 4.015, 0.0], [6.022, 8.029, 0.0], [2.007, 0.0, 0.0], [2.007, 4.015, 0.0], [2.007, 8.029, 0.0], [6.022, 10.037, 1.411], [6.022, 2.007, 1.411], [6.022, 6.022, 1.411], [2.007, 10.037, 1.411], [2.007, 2.007, 1.411], [2.007, 6.022, 1.411], [0.0, 10.037, 2.822], [0.0, 2.007, 2.822], [0.0, 6.022, 2.822], [4.015, 10.037, 2.822], [4.015, 2.007, 2.822], [4.015, 6.022, 2.822], [0.0, 0.0, 4.245], [8.029, 4.015, 4.245], [8.029, 8.029, 4.245], [4.015, 12.044, 4.245], [4.015, 4.015, 4.245], [4.015, 8.029, 4.245], [6.013, -0.007, 5.732], [6.014, 3.962, 5.662], [6.014, 8.069, 5.673], [2.007, 0.003, 5.692], [2.014, 3.941, 5.615], [2.012, 8.056, 5.618], [2.031, 5.992, 6.893], [6.035, 6.01, 6.983], [1.993, 10.017, 7.091], [2.018, 2.007, 7.141], [5.971, 10.028, 7.195], [6.005, 2.003, 7.183], [0.047, 6.011, 8.296], [4.007, 5.952, 8.332], [8.037, 9.963, 8.571], [3.926, 9.954, 8.644], [0.014, 2.111, 8.558], [3.994, 1.973, 8.639], [0.488, 0.012, 9.791], [3.241, 7.763, 9.762], [3.277, 4.152, 9.84], [0.397, 7.858, 9.888], [0.777, 4.25, 9.851], [3.4, 11.952, 10.055], [6.144, 6.863, 11.182], [4.127, 2.251, 11.371], [6.232, 0.427, 11.294], [7.947, 2.466, 11.439], [1.872, 7.374, 11.828], [1.755, 0.402, 11.833], [4.348, 8.745, 11.728], [4.011, 5.434, 12.096], [0.033, 5.295, 12.204], [4.214, 11.395, 12.494], [1.832, 9.914, 12.673], [5.962, 3.716, 12.641], [2.09, 3.576, 12.666], [6.548, 9.827, 12.792], [0.07, 1.245, 13.927], [4.032, 1.421, 14.068], [0.067, 7.319, 13.994], [4.042, 7.422, 14.003], [6.033, 5.608, 14.581], [6.072, 11.688, 14.727], [2.093, 5.588, 14.486], [2.1, 11.662, 14.709], [6.131, 2.64, 15.247], [6.138, 8.624, 15.317], [1.986, 2.622, 15.341], [2.006, 8.667, 15.295], [4.054, 4.33, 15.941], [4.081, 10.38, 15.97], [0.058, 4.408, 15.921], [0.063, 10.471, 16.02], [6.081, 6.712, 17.159], [6.084, 0.849, 17.271], [2.05, 6.71, 17.112], [2.059, 0.785, 17.267], [4.061, 8.459, 17.814], [4.019, 2.582, 17.992], [0.062, 8.479, 17.802], [0.097, 2.598, 17.936], [4.064, 5.47, 18.479], [4.073, 11.57, 18.566], [0.042, 5.482, 18.517], [0.049, 11.566, 18.601]]}}, {"contact_face": "(100)", "contact_strains_percent": [2.2, -6.7], "area_angstrom2": 96.7, "formula": "Al27As53Ga25Pd48Sn40", "electron_barrier_eV": 0.99, "hole_barrier_eV": 0.75, "interface_energy_J_per_m2": 0.96, "k_mesh": [4, 2, 1], "largest_force_eV_per_angstrom": 0.089, "relaxation_settled": true, "thickest_mixed_layer_angstrom": 0.4, "contact_atoms": 88, "contact_atoms_over_3.6_angstrom_from_the_semiconductors": 59, "structure_from_the_learned_potential": {"lattice_angstrom": [[8.029, 0.0, 0.0], [0.0, 12.044, 0.0], [1.701, -5.038, 41.811]], "species": ["Pd", "Pd", "Pd", "Pd", "Sn", "Sn", "Sn", "Sn", "Sn", "Sn", "Sn", "Sn", "Pd", "Pd", "Pd", "Pd", "Pd", "Pd", "Pd", "As", "As", "As", "As", "As", "Pd", "Al", "Al", "Al", "Al", "Al", "Al", "As", "As", "As", "As", "As", "As", "Ga", "Ga", "Ga", "Ga", "Ga", "Ga", "As", "As", "As", "As", "As", "As", "Al", "Al", "Al", "Al", "Al", "Al", "As", "As", "As", "As", "As", "As", "Ga", "Ga", "Ga", "Ga", "Ga", "Ga", "As", "As", "As", "As", "As", "As", "Al", "Al", "Al", "Al", "Al", "Al", "As", "As", "As", "As", "As", "As", "Ga", "Ga", "Ga", "Ga", "Ga", "Ga", "As", "As", "As", "As", "As", "As", "Al", "Al", "Al", "Al", "Al", "Al", "As", "As", "As", "As", "As", "As", "Ga", "Ga", "Ga", "Ga", "Ga", "Ga", "As", "As", "As", "As", "As", "As", "Al", "Al", "Ga", "Al", "Pd", "Pd", "Pd", "Pd", "Pd", "Pd", "Pd", "Pd", "Sn", "Sn", "Sn", "Sn", "Sn", "Sn", "Sn", "Sn", "Pd", "Pd", "Pd", "Pd", "Pd", "Pd", "Pd", "Pd", "Sn", "Sn", "Sn", "Sn", "Sn", "Sn", "Sn", "Sn", "Pd", "Pd", "Pd", "Pd", "Pd", "Pd", "Pd", "Pd", "Sn", "Sn", "Sn", "Sn", "Sn", "Sn", "Sn", "Sn", "Pd", "Pd", "Pd", "Pd", "Pd", "Pd", "Pd", "Pd", "Sn", "Sn", "Sn", "Sn", "Sn", "Sn", "Sn", "Sn", "Pd", "Pd", "Pd", "Pd"], "cartesian_positions_angstrom": [[2.316, 1.28, -15.525], [6.325, 1.262, -15.522], [2.29, 7.233, -15.315], [6.316, 7.211, -15.281], [6.299, 3.843, -14.523], [2.276, 3.863, -14.514], [2.367, 9.76, -14.203], [6.392, 9.626, -14.032], [0.294, 0.8, -13.687], [4.297, 0.784, -13.652], [4.271, 6.648, -13.423], [0.316, 6.786, -13.273], [4.286, 4.122, -12.678], [0.25, 4.182, -12.679], [6.291, 2.038, -12.554], [2.26, 2.06, -12.561], [0.444, 10.532, -12.384], [4.386, 10.513, -12.332], [2.452, 8.141, -12.055], [5.517, 8.135, -11.386], [6.413, 11.83, -11.378], [2.395, 11.872, -11.337], [6.273, 4.189, -11.16], [2.264, 4.208, -11.162], [-0.014, 8.014, -10.887], [1.818, 9.727, -10.123], [2.027, 6.471, -10.107], [6.172, 1.988, -9.947], [2.171, 2.014, -9.939], [5.806, 10.006, -9.798], [6.01, 6.241, -9.825], [0.071, 6.104, -8.538], [7.938, 9.982, -8.522], [0.137, 1.973, -8.553], [3.951, 6.089, -8.526], [3.773, 10.019, -8.493], [4.148, 1.978, -8.533], [0.05, 4.011, -7.14], [4.045, 4.037, -7.14], [0.008, 12.034, -7.105], [3.983, 12.031, -7.095], [3.989, 8.047, -7.058], [8.013, 8.035, -7.037], [6.015, -0.012, -5.684], [6.056, 4.024, -5.702], [6.0, 8.031, -5.643], [1.994, 0.001, -5.658], [2.042, 4.014, -5.69], [1.992, 8.03, -5.633], [6.022, 10.037, -4.256], [6.022, 2.007, -4.256], [6.022, 6.022, -4.256], [2.007, 10.037, -4.256], [2.007, 2.007, -4.256], [2.007, 6.022, -4.256], [0.0, 10.037, -2.844], [0.0, 2.007, -2.844], [0.0, 6.022, -2.844], [4.015, 10.037, -2.844], [4.015, 2.007, -2.844], [4.015, 6.022, -2.844], [0.0, 0.0, -1.422], [8.029, 4.015, -1.422], [8.029, 8.029, -1.422], [4.015, 12.044, -1.422], [4.015, 4.015, -1.422], [4.015, 8.029, -1.422], [6.022, 0.0, -0.0], [6.022, 4.015, -0.0], [6.022, 8.029, -0.0], [2.007, 0.0, -0.0], [2.007, 4.015, -0.0], [2.007, 8.029, -0.0], [6.022, 10.037, 1.411], [6.022, 2.007, 1.411], [6.022, 6.022, 1.411], [2.007, 10.037, 1.411], [2.007, 2.007, 1.411], [2.007, 6.022, 1.411], [0.0, 10.037, 2.822], [0.0, 2.007, 2.822], [0.0, 6.022, 2.822], [4.015, 10.037, 2.822], [4.015, 2.007, 2.822], [4.015, 6.022, 2.822], [0.0, 0.0, 4.245], [8.029, 4.015, 4.245], [8.029, 8.029, 4.245], [4.015, 12.044, 4.245], [4.015, 4.015, 4.245], [4.015, 8.029, 4.245], [6.022, 0.004, 5.695], [6.022, 4.002, 5.667], [6.022, 8.028, 5.656], [2.008, 0.004, 5.696], [2.008, 4.004, 5.666], [2.008, 8.03, 5.657], [2.005, 6.023, 7.048], [6.02, 6.021, 7.048], [6.022, 10.016, 7.08], [2.007, 10.017, 7.083], [2.006, 2.021, 7.112], [6.02, 2.019, 7.114], [8.027, 6.015, 8.445], [4.013, 6.017, 8.444], [8.027, 9.989, 8.513], [4.016, 9.989, 8.512], [8.028, 2.045, 8.547], [4.012, 2.045, 8.548], [0.006, 12.023, 9.879], [4.015, 12.022, 9.88], [0.005, 7.96, 9.931], [4.01, 7.961, 9.93], [0.003, 4.094, 9.964], [4.014, 4.096, 9.964], [6.025, 12.017, 11.288], [2.009, 11.965, 11.298], [6.024, 4.277, 11.396], [2.007, 4.258, 11.401], [6.021, 7.762, 11.424], [2.007, 7.777, 11.426], [2.034, 2.142, 12.528], [6.002, 2.178, 12.557], [6.021, 9.851, 12.67], [2.007, 9.841, 12.729], [2.013, 6.018, 13.266], [6.019, 6.031, 13.268], [0.023, 8.332, 13.503], [3.992, 8.338, 13.505], [6.027, 0.024, 13.864], [2.0, 0.016, 13.875], [0.008, 2.034, 14.033], [4.007, 2.022, 14.066], [4.016, 4.637, 14.455], [8.031, 4.646, 14.453], [4.02, 10.672, 14.838], [8.023, 10.66, 14.842], [2.007, 7.709, 15.38], [6.02, 7.707, 15.383], [6.034, 1.822, 15.85], [1.996, 1.824, 15.863], [2.012, 5.178, 16.444], [6.021, 5.173, 16.444], [6.024, 11.242, 16.756], [2.004, 11.242, 16.768], [8.028, 8.922, 16.849], [8.027, 3.163, 16.971], [4.017, 8.931, 16.845], [4.018, 3.144, 16.964], [8.025, 0.503, 18.037], [8.028, 6.387, 17.862], [4.013, 0.497, 18.031], [4.018, 6.394, 17.861], [2.007, 9.449, 18.726], [2.01, 3.596, 18.774], [6.021, 9.454, 18.725], [6.02, 3.596, 18.778], [2.007, -0.023, 19.897], [2.007, 6.061, 19.84], [6.018, -0.018, 19.898], [6.024, 6.06, 19.848], [8.028, 8.166, 19.964], [8.029, 2.264, 20.042], [4.017, 8.166, 19.963], [4.016, 2.261, 20.036], [8.022, 10.695, 21.113], [8.032, 4.806, 21.164], [4.013, 10.69, 21.116], [4.015, 4.805, 21.158], [2.006, 7.716, 21.934], [2.01, 1.759, 21.896], [6.021, 7.718, 21.94], [6.018, 1.76, 21.9], [2.001, 11.267, 22.977], [2.019, 5.201, 23.107], [6.015, 11.273, 22.986], [6.026, 5.2, 23.11], [8.033, 9.014, 23.186], [8.031, 3.041, 23.184], [4.007, 9.012, 23.194], [4.016, 3.048, 23.182], [8.03, 0.545, 24.258], [8.04, 6.461, 24.354], [3.986, 0.556, 24.265], [4.028, 6.453, 24.376], [2.0, 9.581, 25.032], [1.994, 3.422, 25.145], [6.023, 9.548, 25.012], [6.03, 3.424, 25.155], [1.98, 0.122, 26.178], [2.014, 5.936, 26.254], [6.004, 0.063, 26.087], [6.076, 5.937, 26.267]]}, "structure_relaxed_in_r2scan": {"lattice_angstrom": [[8.029, 0.0, 0.0], [0.0, 12.044, 0.0], [1.683, -5.038, 41.799]], "species": ["Pd", "Pd", "Pd", "Pd", "Sn", "Sn", "Sn", "Sn", "Sn", "Sn", "Sn", "Sn", "Pd", "Pd", "Pd", "Pd", "Pd", "Pd", "Pd", "As", "As", "As", "As", "As", "Pd", "Al", "Al", "Al", "Al", "Al", "Al", "As", "As", "As", "As", "As", "As", "Ga", "Ga", "Ga", "Ga", "Ga", "Ga", "As", "As", "As", "As", "As", "As", "Al", "Al", "Al", "Al", "Al", "Al", "As", "As", "As", "As", "As", "As", "Ga", "Ga", "Ga", "Ga", "Ga", "Ga", "As", "As", "As", "As", "As", "As", "Al", "Al", "Al", "Al", "Al", "Al", "As", "As", "As", "As", "As", "As", "Ga", "Ga", "Ga", "Ga", "Ga", "Ga", "As", "As", "As", "As", "As", "As", "Al", "Al", "Al", "Al", "Al", "Al", "As", "As", "As", "As", "As", "As", "Ga", "Ga", "Ga", "Ga", "Ga", "Ga", "As", "As", "As", "As", "As", "As", "Al", "Al", "Ga", "Al", "Pd", "Pd", "Pd", "Pd", "Pd", "Pd", "Pd", "Pd", "Sn", "Sn", "Sn", "Sn", "Sn", "Sn", "Sn", "Sn", "Pd", "Pd", "Pd", "Pd", "Pd", "Pd", "Pd", "Pd", "Sn", "Sn", "Sn", "Sn", "Sn", "Sn", "Sn", "Sn", "Pd", "Pd", "Pd", "Pd", "Pd", "Pd", "Pd", "Pd", "Sn", "Sn", "Sn", "Sn", "Sn", "Sn", "Sn", "Sn", "Pd", "Pd", "Pd", "Pd", "Pd", "Pd", "Pd", "Pd", "Sn", "Sn", "Sn", "Sn", "Sn", "Sn", "Sn", "Sn", "Pd", "Pd", "Pd", "Pd"], "cartesian_positions_angstrom": [[2.324, 1.28, -15.541], [6.33, 1.255, -15.54], [2.347, 7.229, -15.262], [6.345, 7.245, -15.309], [6.322, 3.835, -14.488], [2.285, 3.845, -14.468], [2.386, 9.744, -14.201], [6.402, 9.697, -14.124], [0.298, 0.802, -13.702], [4.304, 0.805, -13.65], [4.378, 6.609, -13.456], [0.371, 6.801, -13.324], [4.295, 4.097, -12.663], [0.272, 4.23, -12.67], [6.319, 2.017, -12.548], [2.25, 2.014, -12.528], [0.432, 10.49, -12.476], [4.39, 10.478, -12.434], [2.646, 8.145, -11.929], [5.474, 8.155, -11.345], [6.418, 11.799, -11.392], [2.41, 11.808, -11.328], [6.289, 4.198, -11.171], [2.284, 4.222, -11.171], [0.054, 8.051, -10.982], [1.834, 9.75, -10.082], [1.994, 6.465, -10.116], [6.158, 1.988, -9.976], [2.155, 2.01, -9.965], [5.803, 10.048, -9.787], [5.92, 6.222, -9.836], [0.019, 6.117, -8.577], [7.93, 9.975, -8.512], [0.12, 1.974, -8.565], [3.898, 6.071, -8.502], [3.78, 10.022, -8.463], [4.135, 1.977, -8.546], [0.036, 4.017, -7.165], [4.022, 4.017, -7.135], [0.012, 12.037, -7.111], [3.98, 12.041, -7.09], [3.986, 8.039, -7.047], [8.005, 8.028, -7.039], [6.017, -0.007, -5.69], [6.046, 4.023, -5.713], [5.997, 8.027, -5.644], [1.993, 0.005, -5.657], [2.02, 4.014, -5.692], [1.984, 8.027, -5.635], [6.022, 10.037, -4.256], [6.022, 2.007, -4.256], [6.022, 6.022, -4.256], [2.007, 10.037, -4.256], [2.007, 2.007, -4.256], [2.007, 6.022, -4.256], [0.0, 10.037, -2.844], [0.0, 2.007, -2.844], [0.0, 6.022, -2.844], [4.015, 10.037, -2.844], [4.015, 2.007, -2.844], [4.015, 6.022, -2.844], [0.0, 0.0, -1.422], [8.029, 4.015, -1.422], [8.029, 8.029, -1.422], [4.015, 12.044, -1.422], [4.015, 4.015, -1.422], [4.015, 8.029, -1.422], [6.022, 0.0, 0.0], [6.022, 4.015, 0.0], [6.022, 8.029, 0.0], [2.007, 0.0, 0.0], [2.007, 4.015, 0.0], [2.007, 8.029, 0.0], [6.022, 10.037, 1.411], [6.022, 2.007, 1.411], [6.022, 6.022, 1.411], [2.007, 10.037, 1.411], [2.007, 2.007, 1.411], [2.007, 6.022, 1.411], [0.0, 10.037, 2.822], [0.0, 2.007, 2.822], [0.0, 6.022, 2.822], [4.015, 10.037, 2.822], [4.015, 2.007, 2.822], [4.015, 6.022, 2.822], [0.0, 0.0, 4.245], [8.029, 4.015, 4.245], [8.029, 8.029, 4.245], [4.015, 12.044, 4.245], [4.015, 4.015, 4.245], [4.015, 8.029, 4.245], [6.022, 0.008, 5.692], [6.022, 4.003, 5.665], [6.022, 8.033, 5.653], [2.007, 0.008, 5.693], [2.007, 4.006, 5.664], [2.007, 8.034, 5.654], [2.006, 6.026, 7.056], [6.022, 6.023, 7.054], [6.022, 10.022, 7.09], [2.007, 10.022, 7.093], [2.007, 2.025, 7.126], [6.022, 2.021, 7.129], [8.028, 6.023, 8.453], [4.015, 6.023, 8.452], [8.028, 9.996, 8.523], [4.016, 9.997, 8.521], [8.031, 2.055, 8.561], [4.013, 2.055, 8.562], [0.008, 12.028, 9.901], [4.008, 12.027, 9.902], [0.008, 7.968, 9.951], [4.008, 7.968, 9.95], [-0.001, 4.106, 9.991], [4.015, 4.107, 9.991], [6.023, 12.048, 11.287], [2.008, 11.987, 11.31], [6.023, 4.295, 11.408], [2.006, 4.275, 11.406], [6.022, 7.816, 11.449], [2.009, 7.828, 11.444], [2.014, 2.156, 12.552], [6.014, 2.182, 12.568], [6.017, 9.889, 12.668], [2.008, 9.865, 12.748], [2.004, 6.06, 13.248], [6.022, 6.081, 13.264], [0.021, 8.287, 13.563], [3.992, 8.291, 13.582], [6.026, 0.019, 13.902], [2.003, 0.025, 13.915], [0.002, 2.044, 14.061], [4.011, 2.043, 14.066], [4.011, 4.674, 14.384], [8.029, 4.672, 14.388], [4.017, 10.656, 14.864], [8.027, 10.641, 14.864], [2.003, 7.662, 15.431], [6.026, 7.663, 15.44], [6.022, 1.872, 15.847], [2.004, 1.872, 15.859], [2.004, 5.11, 16.382], [6.021, 5.108, 16.379], [6.018, 11.232, 16.758], [2.009, 11.231, 16.77], [8.031, 8.898, 16.869], [8.026, 3.135, 17.028], [4.016, 8.894, 16.854], [4.013, 3.135, 17.025], [8.026, 0.522, 18.018], [8.029, 6.337, 17.853], [4.014, 0.523, 18.024], [4.015, 6.333, 17.851], [2.012, 9.417, 18.72], [2.005, 3.599, 18.785], [6.016, 9.423, 18.716], [6.024, 3.6, 18.784], [2.005, -0.044, 19.864], [2.004, 6.057, 19.842], [6.022, -0.038, 19.865], [6.03, 6.056, 19.846], [8.026, 8.158, 19.96], [8.027, 2.271, 20.04], [4.017, 8.148, 19.956], [4.015, 2.277, 20.04], [8.023, 10.678, 21.101], [8.033, 4.81, 21.166], [4.017, 10.672, 21.097], [4.019, 4.826, 21.145], [2.002, 7.729, 21.928], [2.002, 1.766, 21.872], [6.024, 7.731, 21.933], [6.025, 1.768, 21.876], [2.009, 11.258, 22.938], [2.019, 5.199, 23.069], [6.008, 11.272, 22.961], [6.032, 5.202, 23.069], [8.031, 9.023, 23.19], [8.031, 3.032, 23.194], [4.005, 9.014, 23.189], [4.014, 3.044, 23.14], [8.038, 0.522, 24.234], [8.047, 6.429, 24.355], [3.987, 0.559, 24.253], [4.03, 6.452, 24.338], [1.995, 9.577, 25.001], [2.046, 3.415, 25.105], [6.015, 9.54, 24.979], [6.014, 3.429, 25.098], [1.991, 0.102, 26.141], [2.041, 5.943, 26.232], [5.999, 0.037, 26.054], [6.046, 5.956, 26.246]]}}], "notes_on_the_results": {"notes": ["in cell 2 part of the thin contact has sheared or left its crystal's sites, and the interface energy includes what that gained", "the search could add or remove atoms at the chemical potentials given, as if from a reservoir, and the interface energy includes what that gained; had the two crystals been their only source, with pure elements left over or the alloy's proportions shifted, the same cells would give 1.25 J/m², or less if those elements reacted in turn", "along (001) this ordered alloy is a stack of pure planes, and the search tried only three of each face's four endings, so which parent compound's layer meets the contact, and a surplus of up to a plane, may come from that limit or from only a slight preference"]}, "run_times": ["structure search with the learned potential PET-MAD, 4 runs (154 to 193 atoms): 558 to 1,048 s each on 16 vCPUs (AMD EPYC, Intel Xeon).", "r²SCAN relaxation of a contact's cell in our DFT code, 4 runs (154 to 193 atoms): 91 to 206 s each on 32 vCPUs (AMD EPYC, Intel Xeon).", "r²SCAN single point of a contact's cell in our DFT code, 4 runs (154 to 193 atoms): 75 to 143 s each on 32 vCPUs (AMD EPYC, Intel Xeon).", "r²SCAN single point of the bulk semiconductor in our DFT code (4 atoms): 3 s on 16 vCPUs (AMD EPYC).", "r²SCAN single points of the bulk references in our DFT code, 6 runs (1 to 8 atoms): 3 to 17 s each on 8 vCPUs (AMD EPYC, Intel Xeon).", "r²SCAN single points of the bulk references in our DFT code (1 atoms): 5 s on 16 vCPUs (AMD EPYC)."]}